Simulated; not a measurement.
{"formula": "Ba2Zn3In4Sn", "space_group": "P-4m2", "property": "plasma frequency and Fermi velocity", "method": {"name": "r²SCAN", "program": "The DFT code and BoltzTraP2 26.3.1", "known_error": "In our tests on 28 metals, its plasma frequencies missed the measured ones by 13% in the median and were mostly too high, most of all in the magnets Fe and FeSn, at 1.7 and 2.6 times the measured."}, "notes": ["BoltzTraP2 interpolated the bands from 1260 irreducible k-points. The sums over the Fermi surface are at 300 K, without spin–orbit coupling. The plasma frequency is Drude's, unscreened. All electrons are taken to have one mean free path λ, which isn't calculated. Correlations that make electrons heavier are left out."], "structure": {"cell": {"a": 4.758, "c": 11.791}, "sites": [["Ba", "2g", 0, 0.5, 0.2533], ["Zn", "1a", 0, 0, 0], ["Zn", "2g", 0, 0.5, 0.6282], ["In", "1c", 0.5, 0.5, 0.5], ["In", "1d", 0, 0, 0.5], ["In", "2g", 0, 0.5, 0.8575], ["Sn", "1b", 0.5, 0.5, 0]], "relaxed_in": "r²SCAN", "starting_structure": "a calculated one from the Alexandria database"}, "values": {"plasma_frequency_eV": 4.14, "rms_fermi_velocity_1e5_m_per_s": 6.77, "resistivity_times_mean_free_path_1e-16_ohm_m2": 20.8, "lowest_plasma_frequency_eV": 2.7, "highest_plasma_frequency_eV": 4.69, "resistivity_times_mean_free_path_along_best_axis_1e-16_ohm_m2": 16.6, "resistivity_times_mean_free_path_along_worst_axis_1e-16_ohm_m2": 42.7}, "ground_state": {"method": "r²SCAN", "program": "dft", "energy_above_hull_meV_per_atom": 55, "magnetic_order": "none"}, "notes_on_the_results": {"notes": ["The plasma frequency is 4.69 eV in the ab plane and 2.70 along c, with a root mean square of 4.14. On their own k-mesh, these sums have 0.38 states per eV and atom at the Fermi level.", "The resistivity times λ is 16.6 × 10⁻¹⁶ Ω m² in the ab plane and 42.7 along c, with a harmonic mean of 20.8."]}, "run_times": {"this_property": ["r²SCAN single point with band energies (10 atoms, 192 k-points, bands at 40 k-points): 31 s on 4 vCPUs (AMD EPYC).", "r²SCAN single point with band energies, 8 runs (10 atoms, 192 k-points): from 14 s (bands at 90 k-points) to 61 s (bands at 1,260 k-points) on 16 vCPUs (AMD EPYC), summing to 4.4 min.", "BoltzTraP2, band interpolation and Boltzmann transport, 5 runs (10 atoms): from 4 s (4 bands, 40 irreducible k-points) to 18 s (6 bands, 1,260 irreducible k-points) on 4 vCPUs (AMD EPYC), summing to 40 s.", "Together these used 75 vCPU-minutes."]}}